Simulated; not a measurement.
{"formula": "CaLa2Co4Ga2", "space_group": "C2/m", "property": "plasma frequency and Fermi velocity", "method": {"name": "r²SCAN", "program": "The DFT code and BoltzTraP2 26.3.1", "known_error": "In our tests on 28 metals, its plasma frequencies missed the measured ones by 13% in the median and were mostly too high, most of all in the magnets Fe and FeSn, at 1.7 and 2.6 times the measured."}, "notes": ["BoltzTraP2 interpolated the bands from 853 irreducible k-points. The sums over the Fermi surface are at 300 K, without spin–orbit coupling. The plasma frequency is Drude's, unscreened. All electrons are taken to have one mean free path λ, which isn't calculated. Correlations that make electrons heavier are left out.", "These are the figures of the magnetic order that is given, and can change much with that order.", "The remaining notes are on the crystal's structure and ground state.", "r²SCAN puts the magnetic metals Cr, Fe and Co too low in energy beside many of their compounds, so one that has been made can seem unstable, most of all where that element is among its competing phases.", "r²SCAN can give a metal moments that are too large, or that the real one lacks, and can choose the wrong order."], "structure": {"cell": {"a": 10.548, "b": 4.243, "c": 8.416, "beta": 107.89}, "sites": [["Ca", "2a", 0, 0, 0], ["La", "4i", 0.3863, 0, 0.6278], ["Co", "4i", 0.0878, 0, 0.6281], ["Co", "4i", 0.2381, 0, 0.9221], ["Ga", "4i", 0.305, 0, 0.2268]], "relaxed_in": "r²SCAN", "starting_structure": "a calculated one from the Open Quantum Materials Database"}, "values": {"plasma_frequency_eV": 2.61, "rms_fermi_velocity_1e5_m_per_s": 3.41, "resistivity_times_mean_free_path_1e-16_ohm_m2": 28.5, "lowest_plasma_frequency_eV": 1.86, "highest_plasma_frequency_eV": 3.34, "resistivity_times_mean_free_path_along_best_axis_1e-16_ohm_m2": 17.8, "resistivity_times_mean_free_path_along_worst_axis_1e-16_ohm_m2": 48.1, "spin_polarisation_of_current_percent": 74}, "ground_state": {"method": "r²SCAN", "program": "dft", "energy_above_hull_meV_per_atom": 115, "magnetic_order": "ferromagnetic"}, "notes_on_the_results": {"notes": ["The plasma frequency is 3.34 eV along b, 2.42 at 18° from [101] and 1.86 at 5° from [10−1], with a root mean square of 2.61.", "The resistivity times λ is 17.8 × 10⁻¹⁶ Ω m² along b, 35.5 at 9° from [101] and 48.1 at 4° from [10−1], with a harmonic mean of 28.5.", "The mean plasma frequency is 2.43 eV for the majority spin and 0.94 eV for the minority spin, which add in squares. In these sums the two spins have 0.24 and 0.21 states per eV and atom, with root-mean-square velocities of 4.37 and 1.79 × 10⁵ m/s. With one relaxation time, the current's spin polarisation is 74%, in favour of the majority spin."]}, "run_times": {"this_property": ["r²SCAN single point with band energies, 6 runs (9 atoms, 576 k-points, spin-polarised): from 31 s (bands at 134 k-points) to 69 s (bands at 427 k-points) on 16 vCPUs, summing to 5.7 min.", "BoltzTraP2, band interpolation and Boltzmann transport, 3 runs (9 atoms, 13 bands): from 5 s (134 irreducible k-points) to 9 s (853 irreducible k-points) on 4 vCPUs (AMD EPYC), summing to 19 s.", "Together these used 92 vCPU-minutes."]}}